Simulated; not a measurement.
{"formula": "Zr2CuSi", "space_group": "P2_1/m", "property": "relaxed structure and formation energy", "method": {"name": "r²SCAN", "program": "dft", "known_error": "On alloys and other crystals with few anions or none in our tests, it missed measured formation enthalpies by 0.05 eV per atom and volumes by 1.5% on average. Its competing phases and elements may have used any of our builds. Put on one zero, their energies agreed within 0.13 meV per atom in nine of ten, but about one magnetic run in fifty ended in another state."}, "notes": ["A learned potential took the relaxation's first steps, and DFT finished it. No distortion of lower symmetry was looked for, except any that an order of spins or orbitals brings, so the crystal may be unstable against one.", "In our tests the cohesive energies of 22 transition metals missed by 0.4 eV per atom on average, and a compound carries its elements' errors in proportion.", "The states at the Fermi level are averaged over about 0.1 eV.", "A label such as Zr1 counts that element's sites, in the structure's order.", "The formation energy is relative to ω-Zr (lower in r²SCAN than its usual form), fcc Cu and diamond Si.", "Our list of phases has no other structure of this formula, so none was compared."], "values": {"formation_energy_eV_per_atom": -0.608, "energy_above_hull_meV_per_atom": 46, "cohesive_energy_eV_per_atom": 5.59, "band_gap_eV": 0.0, "states_at_fermi_level_per_eV_per_atom": 0.59, "unenhanced_sommerfeld_coefficient_mJ_per_K2_per_mol_of_atoms": 1.38, "density_g_per_cm3": 6.36, "volume_Å3_per_atom": 17.88, "magnetic_order": "antiferromagnetic", "kind_of_order_is_decided_in_this_method": true, "net_moment_μB_per_formula_unit": 0.0, "dimensions_of_bonding": 3, "is_polar": false, "nearest_neighbours_Å": {"Cu–Si": 2.37, "Zr–Cu": 2.74}, "neighbours": {"Zr1": "3 Cu (2 at 2.75 and 1 at 2.93 Å), 4 Si (2 at 2.78, 1 at 2.81 and 1 at 2.90 Å) and 9 Zr at 3.40 to 3.75 Å", "Zr2": "4 Cu (2 at 2.74, 1 at 2.87 and 1 at 2.90 Å), 3 Si (2 at 2.79 and 1 at 2.90 Å) and 9 Zr at 3.37 to 3.75 Å", "Cu": "2 Si at 2.37 Å (104° apart) and 7 Zr at 2.74 to 2.93 Å", "Si": "2 Cu at 2.37 Å (104° apart) and 7 Zr at 2.78 to 2.90 Å"}, "shortest_distances_of_other_pairs_Å": {"Cu–Cu": 3.73, "Si–Si": 3.73}, "lowest_mixture_of_other_formulas": [{"formula": "Zr3Si2", "space_group": "P4/mbm", "share_of_atoms": 0.343, "formation_energy_eV_per_atom": -0.928, "structure_is_from": "the Materials Project"}, {"formula": "Zr2Si", "space_group": "I4/mcm", "share_of_atoms": 0.338, "formation_energy_eV_per_atom": -0.827, "structure_is_from": "the Materials Project"}, {"formula": "Zr14Cu51", "space_group": "P-6", "share_of_atoms": 0.319, "formation_energy_eV_per_atom": -0.176, "structure_is_from": "the Materials Project"}], "energy_above_that_mixture_meV_per_atom": 46}, "structure": {"cell": {"a": 5.383, "b": 3.729, "c": 7.612, "beta": 110.56}, "sites": [["Zr", "2e", 0.2061, 0.25, 0.4228], ["Zr", "2e", 0.2113, 0.25, 0.9321], ["Cu", "2e", 0.642, 0.25, 0.7862], ["Si", "2e", 0.6481, 0.25, 0.2885]], "relaxed_in": "r²SCAN", "before_relaxation": {"source": "a calculated one from the Alexandria database", "space_group": "P2_1/m", "cell": {"a": 5.413, "b": 3.773, "c": 7.541, "beta": 110.08}, "sites": [["Zr", "2e", 0.2017, 0.25, 0.4211], ["Zr", "2e", 0.2088, 0.25, 0.9324], ["Cu", "2e", 0.6394, 0.25, 0.7851], ["Si", "2e", 0.65, 0.25, 0.2894]]}}, "notes_on_the_results": {"notes": ["The hull is built from a list of measured and predicted phases of these elements, in the same method. Most of those were relaxed by a learned potential and then loosely by DFT, which in a few left the potential's cell as it was. Unlike the crystal, the competing phases and elements weren't searched for opposed orders of spins that no one atom holds, which could lower some of them.", "Each spin is spread over several atoms or lies between them. The spin density's absolute value adds up to 0.54 μB per formula unit, and the moments within atomic spheres, without their signs, to 0.25. The state that counts as parallel spins has a net moment of 0.37 μB per formula unit. DFT often gives a metal weak moments that the real one lacks, so this one's may not be real."]}, "run_times": {"relaxation_and_ground_state": ["The learned potential PET-MAD, first guess at the structure, which DFT may not use (8 atoms): 11 s on 4 vCPUs (Intel Xeon).", "r²SCAN single point, 8 runs (8 atoms): from 12 s (240 k-points, light settings) to 34 s (240 k-points, spin-polarised, light settings) on 4 vCPUs (AMD EPYC), summing to 3.1 min.", "r²SCAN single point, 7 runs: from 10 s (8 atoms, 270 k-points, spin-polarised, light settings) to 22 s (16 atoms, 120 k-points, spin-polarised, light settings) on 16 vCPUs (AMD EPYC), summing to 1.9 min.", "r²SCAN relaxation, 2 runs (8 atoms): 15 s (630 k-points, 4 steps) and 26 s (270 k-points, spin-polarised, 6 steps) on 16 vCPUs (AMD EPYC).", "r²SCAN single point, 17 runs (spin-polarised): from 18 s (8 atoms, 96 k-points, light settings) to 3.1 min (16 atoms, 330 k-points) on 4 vCPUs (Intel Xeon), summing to 21 min.", "r²SCAN single point, 2 runs (16 atoms, 770 k-points, spin-polarised): 2.5 to 2.6 min each on 16 vCPUs (Intel Xeon).", "r²SCAN single point with band energies (16 atoms, 330 k-points, bands at 252 k-points, spin-polarised): 2.8 min on 16 vCPUs (Intel Xeon).", "Together these used 4.4 vCPU-hours."]}}